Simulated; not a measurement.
{"property": "how strain changes a hop's barrier", "host": "rock-salt MgO", "formula": "MgO", "defect": "C on a site of O paired with a vacancy of O", "symbol": "C_O–v_O", "method": "Plane-wave PAW DFT, in a supercell of 160 sites with one k-point away from Γ, Gaussian smearing of 0.01 eV and no symmetry, at 0 K and without vibrations, dispersion or spin–orbit coupling. The starts are the lowest form and the highest saddle of the lowest path for long-range travel that a search with elastic bands had found in r²SCAN, without strain and with an older build. That path keeps the vacancy within 4.3 Å of the guest. r²SCAN relaxed the atoms to 0.005 eV/Å without strain, and to 0.01 at each strain of the series. The saddle, to twice those forces, came from a minimum-mode search that tested its curvature and order once but not its ends, and was mostly followed by relaxations across that mode and our own Newton steps along it. HSE06 and PBEsol each moved the atoms again, without strain. Each method has its own lattice and elastic constants, and its cutoff's middle is 570 eV in r²SCAN, 510 eV in HSE06 and 510 eV in PBEsol. Each relaxed cell was searched for lower electronic states, with an open shell's net spin held. A strained one starts from the unstrained structure and magnetic order, so another form may come lower under strain. Dipoles come from the stress less the perfect supercell's, averaged over the defect's own symmetry.", "known_error": "This kind missed its check against measurements. The main methods missed five measured migration volumes, all small, by 93% of their mean size on average. Only one was in a host with a gap, germanium, where r²SCAN has the right sign but over twice the size. No saddle's anisotropy was checked. A migration volume can depend on the supercell's size, mostly in oxides and Ge. In r²SCAN a larger supercell changed 13 of 77 migration volumes by over 10% and 0.5 Å³, with a median of 19% among those. Ten of them were among the 32 in oxides, and two among the five in Ge.", "definitions": "Strain and stress are positive in tension. The conventional cell's a lies along x and its b in the plane of x and y, and tensors are listed as xx, yy, zz, yz, xz and xy. The elastic dipole is minus the formation energy's slope in the strain, with the atoms' chemical potentials fixed. The relaxation volume is that energy's slope in the pressure, where 1 Å³ is 6.24 meV/GPa. It's the crystal's change of volume at a fixed number of sites. An atom's listed neighbours are only its nearest, and may leave out bonds that are over about a tenth longer. So these volumes and the series leave out the new site that a vacancy's atom may take elsewhere, which its formation volume and enthalpy would include. The barrier is the saddle's energy over the lowest form's, which needn't lie beside it, and leaves out the defect's formation. The migration dipole is the saddle's less the mean over the lowest form's orientations, and a positive migration volume means that pressure raises the barrier. Under biaxial strain the crystal is a film on the named plane with a free face, and under uniaxial stress a bar along the named direction with free sides, both by linear elasticity. Slopes are for the printed orientation under each equivalent plane or direction. The series takes at each sign the one that lowers the energy most, as if the defect could turn, and does so for the form and the saddle separately, so it gives the easiest copy of this hop, which needn't be enough for long-range travel. The barrier's slopes hold only while a strain splits the lowest form's orientations by less than kT.", "notes": ["By the search, a change of spin on the way could lower the barrier.", "This charge needn't be the stable one at a given Fermi level.", "All the methods share a supercell and k-point that needn't have the host's symmetry. Where an unpaired electron has nearly equal orbitals to choose from, that can pick one or turn the dipole."], "host_crystal": {"space_group": "Fm-3m", "a_b_c_Å": {"r²SCAN": [4.204, 4.204, 4.204], "HSE06": [4.202, 4.202, 4.202], "PBEsol": [4.215, 4.215, 4.215]}, "volume_per_atom_Å3": {"r²SCAN": 9.29, "HSE06": 9.27, "PBEsol": 9.36}, "bulk_modulus_GPa": {"r²SCAN": 167, "HSE06": 167, "PBEsol": 157}, "elastic_constants_in_r²SCAN_GPa": {"C11": 310, "C12": 95, "C44": 157}, "band_gap_eV": {"r²SCAN": 5.69, "HSE06": 6.55, "PBEsol": 4.62}, "gap_under_pressure_meV_per_GPa": {"r²SCAN": 61.2, "HSE06": 64.5, "PBEsol": 61.0}}, "lowest_form": {"charge": 0, "net_spin_μB": 2, "structure_in_r²SCAN": {"point_group_within_0.04_Å": "2", "in_words": "One C has 6 Mg at 2.09 to 2.16 Å, and lies on a site of O, which in the perfect crystal has 6 neighbours at a mean 2.10 Å. A site of O, which in the perfect crystal has 6 neighbours at a mean 2.10 Å, is empty, with 6 Mg at 2.18 to 2.20 Å from its middle. The largest moments, in μB, are 0.74 on C, 0.12 on Mg, 0.12 on Mg and 0.10 on Mg.", "nearest_atoms_Å": ["C -1.02 -1.02 0.00", "Mg -1.18 1.06 -0.04", "Mg 1.06 -1.18 0.04", "Mg -1.10 -1.04 -2.13", "Mg -1.04 -1.11 2.13", "Mg -3.19 -1.08 -0.03", "Mg -1.08 -3.19 0.03", "Mg 1.00 1.01 -2.18", "Mg 1.01 1.00 2.18", "Mg 1.03 3.21 0.00", "Mg 3.21 1.03 0.00"]}, "Bader_charges_and_volumes_in_r²SCAN": "C -2.37 e and 19.2 Å³; the perfect host's Mg +1.74 e and 4.4 Å³; the perfect host's O -1.74 e and 14.1 Å³", "elastic_dipole_eV": {"r²SCAN": [9.6, 9.6, 11.1, -2.3, 2.3, -1.4], "HSE06": [9.7, 9.7, 11.1, -2.3, 2.3, -1.4], "PBEsol": [9.1, 9.1, 10.4, -2.2, 2.2, -1.5]}, "relaxation_volume_Å3": {"r²SCAN": 9.7, "HSE06": 9.8, "PBEsol": 9.7}}, "saddle": {"charge": 0, "net_spin_μB": 2, "structure_in_r²SCAN": {"point_group_within_0.04_Å": "m", "in_words": "One C has 6 Mg at 2.10 to 2.14 Å, and lies on a site of O, which in the perfect crystal has 6 neighbours at a mean 2.10 Å. One O lies between the sites, with 2 Mg at 1.81 to 1.84 Å and 2 Mg at 2.27 Å. A site of O, which in the perfect crystal has 6 neighbours at a mean 2.10 Å, is empty, with 6 Mg at 2.07 to 2.35 Å from its middle. A second has the same distances. The host's other largest moves are Mg by 0.34 Å. The largest moments, in μB, are 0.59 on C.", "nearest_atoms_Å": ["O 0.26 0.71 0.26", "C -0.79 -1.62 -0.80", "Mg 1.52 0.41 1.53", "Mg -1.02 0.46 -1.03", "Mg 1.23 2.52 -0.70", "Mg -0.70 2.52 1.23", "Mg -0.76 -1.73 1.30", "Mg 1.30 -1.73 -0.76", "Mg -2.91 -1.63 -0.77", "Mg -0.77 -1.64 -2.92", "Mg -0.76 -3.76 -0.77", "Mg 3.53 0.46 -0.78", "Mg -3.00 0.45 1.30", "Mg 1.31 0.44 -3.01", "Mg -0.79 0.45 3.53"]}, "elastic_dipole_eV": {"r²SCAN": [21.1, 15.8, 21.1, -2.7, 5.6, -2.7], "HSE06": [21.1, 16.1, 21.1, -2.7, 5.7, -2.7], "PBEsol": [20.3, 15.0, 20.3, -2.6, 5.6, -2.6]}, "relaxation_volume_Å3": {"r²SCAN": 18.6, "HSE06": 18.7, "PBEsol": 18.9}}, "hop": {"largest_moves_between_its_ends": "O by (2.1, 0.0, -2.1) Å", "barrier_eV": {"r²SCAN": 3.98, "HSE06": 3.95, "PBEsol": 3.54}, "migration_dipole_eV": {"r²SCAN": [11.0, 5.6, 11.0, -2.7, 5.6, -2.7], "HSE06": [11.0, 6.0, 11.0, -2.7, 5.7, -2.7], "PBEsol": [10.8, 5.5, 10.8, -2.6, 5.6, -2.6]}, "migration_volume_Å3": {"r²SCAN": 8.9, "HSE06": 8.9, "PBEsol": 9.2}, "slopes_of_the_barrier": {"meV_per_%_of_biaxial_strain": {"(0 0 1), (1 0 0)": {"r²SCAN": -99, "HSE06": -99, "PBEsol": -96}, "(0 1 0)": {"r²SCAN": -186, "HSE06": -181, "PBEsol": -183}}, "meV_per_%_of_strain_under_uniaxial_stress": {"[1 1 0], [0 1 1]": {"r²SCAN": -19, "HSE06": -19, "PBEsol": -17}, "[1 -1 0], [0 1 -1]": {"r²SCAN": -75, "HSE06": -75, "PBEsol": -73}, "[1 0 -1]": {"r²SCAN": -29, "HSE06": -27, "PBEsol": -27}, "[1 0 1]": {"r²SCAN": -147, "HSE06": -146, "PBEsol": -145}}}, "classical_rates_with_an_assumed_prefactor_of_1e13_per_s": {"at_400_°C": {"log10_of_hops_per_s": {"r²SCAN": -16.8, "HSE06": -16.5, "PBEsol": -13.5}, "factor_at_1_GPa_of_pressure": {"r²SCAN": 0.39, "HSE06": 0.38, "PBEsol": 0.37}, "range_of_the_methods_in_decades": 3.3}}}, "agreement_of_the_methods": "Each of the defect's volumes and slopes has 3 methods. Of the 9 that aren't close to zero, they agree on every sign, and their range is a median 3% of the largest size.", "series_in_r²SCAN": {"hydrostatic_pressure": {"volume_change_%": [-1.5, 0.0, 1.5], "pressure_GPa": [2.58, 0.0, -2.42], "lowest_form": {"change_in_formation_energy_meV": [151, 0, -152], "mean_distance_from_C_to_its_6_nearest_Mg_Å": [2.12, 2.13, 2.141], "mean_distance_from_an_empty_site_of_O_to_its_neighbours_Å": [2.174, 2.19, 2.205]}, "saddle": {"change_in_formation_energy_meV": [290, 0, -290], "mean_distance_from_C_to_its_6_nearest_Mg_Å": [2.103, 2.114, 2.125], "mean_distance_from_an_empty_site_of_O_to_its_neighbours_less_any_that_has_left_its_site_Å": [2.213, 2.227, 2.241]}, "barrier_eV": [4.119, 3.98, 3.842]}, "biaxial_strain_on_(0 0 1)_unless_another_is_named": {"strain_%": [-2.0, -1.0, 0.0, 1.0, 2.0], "stress_GPa": [-7.88, -3.7, 0.0, 3.26, 6.12], "volume_change_per_unit_strain": 1.39, "lowest_form": {"plane": ["(0 0 1)", "(0 0 1)", null, "(0 1 0)", "(0 1 0)"], "change_in_formation_energy_meV": [248, 125, 0, -149, -299], "mean_distance_from_C_to_its_6_nearest_Mg_Å": [2.111, 2.121, 2.13, 2.14, 2.15], "mean_distance_from_an_empty_site_of_O_to_its_neighbours_Å": [2.161, 2.175, 2.19, 2.205, 2.22]}, "saddle": {"plane": ["(0 0 1)", "(0 0 1)", null, "(0 1 0)", "(0 1 0)"], "change_in_formation_energy_meV": [433, 227, 0, -324, -644], "mean_distance_from_C_to_its_6_nearest_Mg_Å": [2.093, 2.103, 2.114, 2.123, 2.131], "mean_distance_from_an_empty_site_of_O_to_its_neighbours_less_any_that_has_left_its_site_Å": [2.2, 2.213, 2.227, 2.24, 2.252]}, "barrier_eV": [4.165, 4.082, 3.98, 3.804, 3.635]}, "uniaxial_stress_along_[1 1 0]_unless_another_is_named": {"strain_%": [-1.0, 0.0, 1.0], "stress_GPa": [-3.4, 0.0, 3.19], "volume_change_per_unit_strain": 0.66, "lowest_form": {"direction": ["[1 1 0]", null, "[1 0 1]"], "change_in_formation_energy_meV": [42, 0, -97], "mean_distance_from_C_to_its_6_nearest_Mg_Å": [2.128, 2.13, 2.135], "mean_distance_from_an_empty_site_of_O_to_its_neighbours_Å": [2.183, 2.19, 2.197]}, "saddle": {"direction": ["[1 1 0]", null, "[1 0 1]"], "change_in_formation_energy_meV": [78, 0, -215], "mean_distance_from_C_to_its_6_nearest_Mg_Å": [2.11, 2.114, 2.119], "mean_distance_from_an_empty_site_of_O_to_its_neighbours_less_any_that_has_left_its_site_Å": [2.221, 2.227, 2.232]}, "barrier_eV": [4.016, 3.98, 3.862]}}, "run_times": ["r²SCAN relaxation and search for lower states of the perfect supercell, in the DFT code (160 atoms): 104 s on 8 vCPUs (AMD EPYC).", "r²SCAN relaxation and search for lower states, in the DFT code (159 atoms): 559 s on 8 vCPUs (AMD EPYC).", "r²SCAN relaxations and searches for lower states under strain of the perfect supercell, in the DFT code, 5 runs (160 atoms): 143 to 324 s each on 8 vCPUs (AMD EPYC).", "r²SCAN relaxations and searches for lower states under strain, in the DFT code (159 atoms): 4,347 s on 8 vCPUs (Intel Xeon).", "r²SCAN saddle search and search for lower states, in the DFT code (159 atoms): 3,993 s on 8 vCPUs (AMD EPYC).", "r²SCAN saddle searches and searches for lower states under strain, in the DFT code (159 atoms): 3,573 s on 8 vCPUs (AMD EPYC).", "HSE06 relaxation and search for lower states of the perfect supercell, in the DFT code (160 atoms): 27 s on one H100.", "HSE06 relaxation and search for lower states, in the DFT code (159 atoms): 39 s on one H100.", "HSE06 saddle search and search for lower states, in the DFT code (159 atoms): 35 s on one H100.", "PBEsol relaxation and search for lower states of the perfect supercell, in the DFT code (160 atoms): 60 s on 8 vCPUs (AMD EPYC).", "PBEsol relaxation and search for lower states, in the DFT code (159 atoms): 236 s on 8 vCPUs (Intel Xeon).", "PBEsol saddle search and search for lower states, in the DFT code (159 atoms): 193 s on 8 vCPUs (Intel Xeon)."]}